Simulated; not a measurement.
{"formula": "ZnPuF6·3H2O", "space_group": "P-1", "property": "magnetic ordering temperature, exchange couplings and magnons", "method": {"name": "r²SCAN+U (U = 1 eV on Pu) fit to collinear orders' energies, with a classical Monte Carlo", "program": "The DFT code and UppASD 6.0.2", "known_error": "Our tests had too few crystals with such spins to give its error."}, "notes": ["These values belong to the calculated collinear order, which may well not be the real one, and another order would have others.", "The couplings are from the energies of collinear orders, with the relaxed crystal held. 16 runs were made, in cells of up to 68 atoms. The k-meshes have 18 to 48 points.", "The Curie–Weiss temperature is much rougher than an ordering temperature, and can have the wrong sign where couplings compete.", "With the same couplings, quantum spins S would have mean-field and Curie–Weiss temperatures (S + 1)/S times as large as these classical ones.", "With a U the couplings and magnons may still be too strong. Classical spins order too low, which can hide that in the temperature.", "The remaining notes are on the crystal's structure and ground state.", "An order of f orbitals can distort a crystal far more here than it really does.", "r²SCAN+U can choose the wrong magnetic order, or give one to a crystal that really has none."], "caution": "The crystal's structure or ground state is in some doubt; see the notes after the results.", "values": {"curie_temperature_K": null}, "structure": {"cell": {"a": 6.932, "b": 6.938, "c": 7.882, "alpha": 87.34, "beta": 89.15, "gamma": 60.21}, "sites": [["Zn", "1a", 0, 0, 0], ["Zn", "1f", 0.5, 0, 0.5], ["Pu", "2i", 0.0141, 0.5077, 0.7498], ["O", "2i", 0.3085, 0.8533, 0.4311], ["O", "2i", 0.3381, 0.8603, 0.9271], ["O", "2i", 0.3688, 0.5126, 0.7395], ["H", "2i", 0.1887, 0.9512, 0.3515], ["H", "2i", 0.2493, 0.779, 0.5046], ["H", "2i", 0.3484, 0.9641, 0.8432], ["H", "2i", 0.3952, 0.616, 0.8013], ["H", "2i", 0.4749, 0.7948, 0.9937], ["H", "2i", 0.4936, 0.6105, 0.3014], ["F", "2i", 0.0286, 0.1514, 0.2041], ["F", "2i", 0.064, 0.6373, 0.4868], ["F", "2i", 0.0899, 0.7367, 0.1583], ["F", "2i", 0.203, 0.3601, 0.0047], ["F", "2i", 0.3102, 0.1638, 0.6988], ["F", "2i", 0.3339, 0.256, 0.3344]], "relaxed_in": "r²SCAN+U (U = 1 eV on Pu)", "starting_structure": "a calculated one from the Open Quantum Materials Database"}, "ground_state": {"method": "r²SCAN+U", "program": "dft", "energy_above_hull_meV_per_atom": 0, "magnetic_order": "ferromagnetic", "kind_of_order_is_decided_in_this_method": false}, "notes_on_the_results": {"notes": ["Because of the f moments of Pu, none of the figures below is given as a value.", "They are fitted to E = −Σ J e·e over pairs of unit vectors, so a positive J favours parallel spins. There are 7 couplings, out to 7.7 Å, which take in those of longer bonds. Of the couplings, 3 are too small to tell from none, and taken as none. The fit misses the energies by 0.00 meV per spin, where those energies span 0.47 meV per spin. The spins are Pu 4.0 μB, by the orders' net moments. Spin–orbit coupling is left out, and the functional describes the f moments of Pu badly, so what follows may be far from the truth.", "The chief couplings in meV, each with the first atom's number of such neighbours: Pu–Pu +0.25 (1 at 3.95 Å), +0.15 (1 at 3.95 Å), 0.00 (2 at 6.94 Å), +0.03 (2 at 6.96 Å).", "All of one atom's couplings add up to: Pu +0.47 meV.", "In the model this order is stable against every small turn, so no spiral, canting or other order lies lower.", "In a classical Monte Carlo (UppASD) it orders at 0.75 K, against 1.8 K in mean field. The Curie–Weiss temperature is +1.8 K for these classical spins.", "Magnons, by UppASD's linear spin-wave theory without anisotropy: their band is 0.47 meV wide, and the stiffness D of ħω = Dq² is 0.44 meV Å², the geometric mean of three principal values that run from 0.08 to 1.5. That is an exchange stiffness A of 0.00 pJ/m.", "The remaining notes are on the crystal's structure and ground state.", "The crystal's relaxation began in space group C2/c with 34 atoms in the primitive cell, and didn't keep that symmetry.", "The ground state's moments on plutonium are the spins alone, without the orbital moments that spin–orbit coupling brings. The real moments on plutonium, and their order, may be quite different, or they may vanish.", "The magnetic order is undecided, since the lowest states are too close to rank with confidence."]}, "run_times": {"this_property": ["r²SCAN+U single point, 16 runs (spin-polarised): from 51 s (34 atoms, 48 k-points) to 4.3 min (68 atoms, 18 k-points) on 16 vCPUs (Intel Xeon), summing to 32 min.", "UppASD, classical Heisenberg Monte Carlo temperature scan with the model's ground state and spin waves (2 spins and 6 couplings per cell, supercells of some thousands of spins): 14 s on 16 vCPUs (Intel Xeon).", "Together these used 8.5 vCPU-hours."]}}